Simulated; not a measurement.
{"formula": "NaZn2(HPO4)(PO4)", "space_group": "P-1", "property": "Seebeck coefficient against doping and temperature", "of": {"carriers": "electrons"}, "method": {"name": "Boltzmann equation at a constant relaxation time, on r²SCAN's bands with spin–orbit coupling", "program": "The DFT code and BoltzTraP2 26.3.1", "known_error": "In our only tests with gaps over 1 eV in r²SCAN, on three oxides and TiCoSb, whose gaps reach 2.2 eV, it fell short of all 14 measured coefficients, typically by a third. Our checks add no k-points between the lines that a note describes, so a value can occasionally be off by several times what they show, above all where many bands cross near an edge, as in a supercell."}, "notes": ["Each mass is that of one parabolic band with as many electrons and the same conductivity or Seebeck coefficient.", "The values without an axis are for grains of all orientations side by side. In so low a symmetry the axes are the conductivity's principal ones, which are found anew at each doping and temperature.", "While one sign of carrier conducts, the coefficient depends on how the relaxation time changes with energy, and not on its length. The second set of values has scattering in proportion to the density of states, which in doped crystals missed measurements by more, nearly always falling short, and sometimes had the wrong sign.", "The highest power factor is sought among the dopings of 10¹⁷ to 10²¹ per cm³ that give the coefficient the carriers' own sign, and leave the Fermi level within 0.5 eV of the gap.", "Doping only moves the Fermi level in the static crystal's bands, which is crude at 10²¹ per cm³. Phonon drag and polarons are left out, and whether the crystal can be so doped or so heated isn't calculated.", "The remaining notes are on the crystal's structure and ground state.", "The gap in r²SCAN is typically 20 to 30% too narrow, by our tests."], "caution": "Some of these results are doubtful; see the notes after them.", "values": {"net_doping_per_cm3": [1e+18, 1e+19, 1e+20, 1e+21], "seebeck_coefficient_microvolt_per_K": {"300 K": [-408, -216, -70, null], "600 K": [-498, -302, -127, null], "900 K": [-551, -354, -169, null]}, "seebeck_coefficient_with_scattering_by_density_of_states_microvolt_per_K": {"300 K": [-363, -176, -46, null], "600 K": [-451, -256, -90, null], "900 K": [-502, -306, -126, null]}, "seebeck_coefficient_by_axis_microvolt_per_K": {"best conducting": {"300 K": [-408, -216, -70, null], "600 K": [-498, -302, -128, null], "900 K": [-553, -356, -172, null]}, "second": {"300 K": [-408, -217, -71, null], "600 K": [-498, -302, -128, null], "900 K": [-552, -355, -170, null]}, "third": {"300 K": [-407, -216, -70, null], "600 K": [-496, -301, -125, null], "900 K": [-548, -351, -165, null]}}, "conductivity_over_relaxation_time_1e18_per_ohm_m_s": {"300 K": [0.054, 0.54, 5.2, null], "600 K": [0.053, 0.53, 5.1, null], "900 K": [0.051, 0.51, 5.0, null]}, "conductivity_over_relaxation_time_by_axis_1e18_per_ohm_m_s": {"best conducting": {"300 K": [0.057, 0.56, 5.5, null], "600 K": [0.055, 0.55, 5.4, null], "900 K": [0.054, 0.54, 5.3, null]}, "second": {"300 K": [0.055, 0.55, 5.3, null], "600 K": [0.054, 0.54, 5.2, null], "900 K": [0.052, 0.52, 5.1, null]}, "third": {"300 K": [0.051, 0.51, 4.9, null], "600 K": [0.049, 0.49, 4.8, null], "900 K": [0.048, 0.48, 4.6, null]}}, "fermi_level_above_the_conduction_band_bottom_eV": {"300 K": [-0.06, 0.01, 0.15, null], "600 K": [-0.17, -0.04, 0.13, null], "900 K": [-0.3, -0.12, 0.1, null]}, "conductivity_mass_in_electron_masses": {"300 K": [0.52, 0.52, 0.54, null], "600 K": [0.53, 0.54, 0.55, null], "900 K": [0.55, 0.55, 0.56, null]}, "seebeck_mass_in_electron_masses": {"300 K": [0.51, 0.51, 0.52, null], "600 K": [0.52, 0.52, 0.52, null], "900 K": [0.52, 0.52, 0.52, null]}, "highest_power_factor_over_relaxation_time_1e10_W_per_m_K2_s": {"300 K": 3.0, "600 K": 8.3, "900 K": 15}, "doping_at_that_power_factor_per_cm3": {"300 K": 3e+19, "600 K": 9e+19, "900 K": 2e+20}, "seebeck_coefficient_at_that_power_factor_microvolt_per_K": {"300 K": -133, "600 K": -132, "900 K": -137}, "gap_of_these_bands_eV": 4.72}, "structure": {"cell": {"a": 5.107, "b": 8.599, "c": 8.774, "alpha": 96.76, "beta": 100.57, "gamma": 106.01}, "sites": [["Na", "2i", 0.0881, 0.3126, 0.3073], ["Zn", "2i", 0.1729, 0.8826, 0.1071], ["Zn", "2i", 0.2759, 0.3874, 0.7386], ["H", "2i", 0.4164, 0.9292, 0.6244], ["P", "2i", 0.3436, 0.7436, 0.4194], ["P", "2i", 0.408, 0.25, 0.06], ["O", "2i", 0.0896, 0.5937, 0.3469], ["O", "2i", 0.2244, 0.1153, 0.1297], ["O", "2i", 0.2258, 0.2376, 0.8911], ["O", "2i", 0.2941, 0.814, 0.5834], ["O", "2i", 0.3078, 0.7719, 0.9487], ["O", "2i", 0.368, 0.8804, 0.3205], ["O", "2i", 0.3881, 0.3049, 0.551], ["O", "2i", 0.4394, 0.4133, 0.1619]], "relaxed_in": "r²SCAN", "starting_structure": "a measured one from the Crystallography Open Database"}, "ground_state": {"method": "r²SCAN", "program": "dft", "energy_above_hull_meV_per_atom": 0, "magnetic_order": "none"}, "notes_on_the_results": {"notes": ["The bands have a gap of 4.72 eV, against a gap of 4.72 eV without spin–orbit coupling.", "Within 0.3 eV of their bottom, the conduction bands have minima at Γ (one valley).", "The sums count the calculated bands' states within 1.2 eV of the band edges, with BoltzTraP2's limit on the Fermi function's argument (fd._FD_XMAX) set to 60. For the second set, our script finds the mean squared velocity at each energy in bins of 0.005 meV, on up to eight randomly shifted k-meshes.", "BoltzTraP2 interpolated the bands from 470 k-points that symmetry leaves distinct, and misses further points near the edges by about 2 meV. The crystal's lattice planes lie up to 8.5 Å apart, so each k-point near a band edge was put on a line of 12 across the zone, at right angles to those planes. As a check, the sums were repeated with lines of half as many, and with a Fourier series that is smoother from one line to the next, each time with other random shifts. That changes the given tables of Seebeck coefficients and conductivities by 1% or less, with a coefficient's size taken as at least 86 μV/K and at most 500.", "A null Seebeck coefficient at one doping is where the Fermi level would lie over 0.5 eV beyond the gap, which wasn't calculated."]}, "run_times": {"this_property": ["r²SCAN+SOC single point with band energies, 3 runs (28 atoms, 36 k-points): from 18 s (bands at 7 k-points) to 70 s (bands at 93 k-points) on 16 vCPUs (AMD EPYC), summing to 2.4 min.", "r²SCAN+SOC single point with band energies, 2 runs (28 atoms, 36 k-points, bands at 176 k-points): 7.2 to 10 min each on 16 vCPUs (Intel Xeon).", "BoltzTraP2, band interpolation and Boltzmann transport, 3 runs (28 atoms, 15 bands): from 30 s (257 irreducible k-points) to 39 s (470 irreducible k-points) on 4 vCPUs, summing to 1.7 min.", "BoltzTraP2, band interpolation and search for valleys (28 atoms, 15 bands, 124 irreducible k-points): 3 s on 4 vCPUs (Intel Xeon).", "Together these used 5.4 vCPU-hours."]}}